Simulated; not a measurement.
{"material": "amorphous Hf₇₆Sr₂₄ oxide", "family": "amorphous high-κ oxides", "design": {"base": "Hf", "second": "Sr", "second_percent": 24, "third": null, "third_percent": 0, "fourth": null, "fourth_percent": 0, "nitrogen": 0}, "nominal_atomic_percent": {"Hf": 27.54, "O": 63.77, "Sr": 8.7}, "method": "One cell of this glass, which learned potentials quenched from the melt and DFT then relaxed. One cell's values scatter about the glass's. Springs kept the hot anions from pairing. So fast a quench leaves more disorder than a real glass has, and the composition may really crystallise or unmix. VASP then calculated the cells in r²SCAN+rVV10 at one k-point, without spin. A cell counts as relaxed if no force is over 0.15 eV/Å. A learned potential proposes how the ions follow a strain or a field, and directions in which it slides are pinned. That can leave one cell's modulus a fifth too high. The moduli are Voigt's averages, an upper bound. Neighbours are counted within 1.32 times the cation's usual distance to its three nearest anions, and their means are over the cations. The mean bond length averages each kind of bond's median. The formation energy is from the elements' crystals and molecules, whose runs had their own cutoff and k-meshes, with no correction. The electrons' responses are plain r²SCAN's. The spectrum is of independent electrons on a finer mesh, with the empty bands raised by HSE06's shift. Tauc's line is fitted where α is 30,000 to 200,000 per cm, and no gap is given where it ends well below the cells' lowest transitions. The index is at 633 nm, from ε∞ in a finite field, with that spectrum's dispersion.", "check_against_measurements": {"summary": "Against measurements on dense films and bulk glasses of oxides and oxynitrides, this method's mean error, and its root-mean-square error in a change, were: density 1% low and 5% (45 cases); Young's modulus 18% low and 21% (29 cases); index 1% high and 3% (34 cases); dielectric constant κ 3% low and 37% (76 cases); Tauc gap 13% low and 23% (31 cases, and 1 with no value). Over amorphous materials of all sorts, they were 1% high and 2% for 50 bond lengths, and 1% high and 13% for 53 coordination numbers. No formation energy or thermal conductivity was compared.", "properties": {"density": {"bar": "met", "least_change_taken_as_resolved": "12%"}, "Young's modulus": {"bar": "missed, with an error in a change of 21% (23% among films), against a bar of 11% and 64% for predicting no change", "least_change_taken_as_resolved": "26%"}, "refractive index": {"bar": "missed, with an error in a change of 4.1% among films, against a bar of 3.5% and 19% for predicting no change", "least_change_taken_as_resolved": "7%"}, "dielectric constant κ": {"bar": "missed, with an error in a change of 37% (45% among films), against a bar of 15% and 90% for predicting no change", "least_change_taken_as_resolved": "57%"}, "Tauc gap": {"bar": "missed, with an error in a change of 23%, against a bar of 9% and 39% for predicting no change", "least_change_taken_as_resolved": "26%"}, "mean bond length": {"bar": "missed, with an error in a change of 2.7% among films, against a bar of 2% and 22% for predicting no change", "least_change_taken_as_resolved": "4%"}, "mean coordination number": {"bar": "missed, with an error in a change of 13% (15% among films), against a bar of 10% and 69% for predicting no change", "least_change_taken_as_resolved": "17%"}}}, "atoms_in_the_cell": {"Hf": 28, "O": 65, "Sr": 9}, "density_g_per_cm3": 7.808, "youngs_modulus_gpa": 103.535, "mean_coordination": 6.216, "mean_bond_length_angstrom": 2.215, "formation_energy_ev_per_atom": -3.634, "static_dielectric_constant": 17.388, "refractive_index": 1.955, "tauc_gap_ev": 5.563, "bulk_modulus_gpa": 88.257, "shear_modulus_gpa": 39.684, "electronic_dielectric_constant": 3.716, "hse06_gap_between_levels_at_gamma_ev": 5.219, "failures": [], "structure_from_the_learned_potential": {"cubic_cell_side_angstrom": 11.418, "positions_angstrom": {"Hf": [[3.125, 9.696, 2.056], [4.46, 0.25, 11.066], [3.265, 6.569, 11.286], [6.678, 5.514, 0.279], [0.88, 4.443, 6.571], [0.714, 9.364, 7.717], [1.363, 3.921, 9.904], [3.283, 3.843, 4.925], [7.191, 1.943, 10.46], [0.393, 7.688, 2.078], [9.115, 8.284, 0.032], [6.002, 9.006, 11.34], [4.736, 6.481, 2.929], [4.229, 10.09, 8.158], [7.923, 6.792, 8.728], [4.517, 3.299, 1.211], [10.538, 5.304, 3.901], [1.601, 4.263, 2.167], [9.712, 3.603, 8.608], [3.349, 6.717, 7.43], [0.032, 6.802, 9.594], [4.937, 4.338, 9.071], [7.774, 2.702, 3.529], [4.486, 1.085, 3.551], [0.992, 9.669, 10.936], [1.545, 1.394, 0.737], [8.13, 7.827, 2.956], [10.193, 0.465, 10.52]], "O": [[9.46, 6.759, 10.097], [3.065, 5.705, 1.8], [7.383, 3.182, 5.314], [10.662, 4.442, 10.094], [2.395, 3.347, 0.351], [3.708, 6.407, 9.36], [2.57, 5.417, 6.093], [4.546, 9.514, 10.086], [10.657, 7.981, 8.17], [3.773, 0.451, 9.236], [7.561, 9.096, 1.267], [0.029, 11.367, 0.615], [5.759, 10.808, 7.293], [7.56, 3.733, 11.376], [6.33, 2.86, 8.806], [8.132, 6.58, 1.107], [3.612, 1.294, 1.361], [0.38, 10.797, 9.306], [6.488, 11.398, 10.867], [10.562, 5.027, 5.868], [4.41, 8.337, 6.99], [1.465, 5.709, 10.91], [3.098, 11.039, 3.546], [3.317, 3.233, 2.969], [1.947, 2.833, 6.082], [11.341, 9.889, 5.954], [3.041, 3.482, 8.949], [7.408, 8.286, 10.135], [6.311, 7.437, 3.702], [9.955, 8.422, 2.02], [4.945, 10.245, 1.276], [5.782, 4.861, 1.99], [8.824, 1.322, 0.292], [2.285, 8.203, 0.72], [1.513, 8.366, 9.504], [4.926, 5.213, 7.32], [11.238, 8.005, 11.398], [1.183, 4.427, 4.122], [5.195, 7.276, 0.662], [1.088, 9.483, 2.632], [1.045, 5.468, 8.377], [0.533, 2.498, 1.993], [6.487, 5.739, 9.661], [9.54, 10.064, 10.648], [5.933, 0.011, 4.179], [8.875, 6.417, 4.15], [4.626, 5.323, 4.473], [5.979, 2.185, 2.432], [0.575, 1.997, 10.451], [8.585, 5.035, 7.928], [7.632, 7.566, 6.968], [9.235, 3.966, 3.069], [3.641, 8.174, 3.228], [2.491, 10.838, 0.235], [0.112, 7.166, 3.965], [2.457, 10.448, 7.241], [0.077, 3.085, 7.943], [4.612, 4.79, 11.151], [8.785, 1.079, 3.508], [4.416, 2.207, 5.197], [1.717, 7.812, 6.91], [11.415, 5.495, 1.913], [5.223, 2.2, 11.083], [8.987, 1.818, 9.195], [8.491, 9.308, 4.204]], "Sr": [[9.88, 3.593, 0.84], [9.888, 7.841, 5.895], [6.854, 5.514, 5.7], [10.456, 10.705, 3.702], [7.3, 11.3, 2.05], [6.343, 9.3, 5.526], [2.189, 9.124, 5.005], [1.905, 1.293, 7.947], [6.229, 1.602, 6.674]]}}, "structure_relaxed_by_dft": {"cubic_cell_side_angstrom": 11.323, "positions_angstrom": {"Hf": [[3.05, 9.61, 2.041], [4.399, 0.264, 11.027], [3.232, 6.475, 11.152], [6.598, 5.51, 0.231], [0.962, 4.297, 6.331], [0.602, 9.415, 7.699], [1.318, 3.854, 9.732], [3.867, 3.891, 5.344], [7.131, 1.946, 10.324], [0.441, 7.498, 2.086], [9.096, 8.194, 0.045], [5.978, 8.985, 11.237], [4.71, 6.46, 2.848], [4.159, 9.896, 8.118], [7.875, 6.853, 8.647], [4.44, 3.31, 1.288], [10.327, 5.19, 3.954], [1.631, 4.082, 2.446], [9.688, 3.647, 8.045], [2.989, 6.627, 7.346], [11.31, 6.694, 9.447], [4.885, 4.254, 8.994], [7.647, 2.812, 3.423], [4.396, 1.086, 3.626], [0.797, 9.597, 10.911], [1.524, 1.388, 0.825], [8.098, 7.802, 2.928], [10.184, 0.607, 10.376]], "O": [[9.338, 6.616, 10.073], [3.052, 5.564, 1.792], [7.372, 3.23, 5.259], [10.588, 4.548, 9.585], [2.305, 3.326, 0.486], [3.681, 6.247, 9.21], [2.53, 5.482, 5.76], [4.453, 9.274, 10.017], [10.401, 7.969, 8.142], [3.756, 0.363, 9.188], [7.566, 9.052, 1.242], [11.306, 0.041, 0.681], [5.697, 10.611, 7.261], [7.479, 3.741, 11.195], [6.243, 2.776, 8.67], [8.073, 6.51, 1.114], [3.57, 1.304, 1.451], [0.426, 10.885, 9.223], [6.41, 11.24, 10.743], [10.263, 4.521, 6.035], [4.191, 8.17, 6.91], [1.435, 5.644, 10.707], [2.996, 10.945, 3.556], [3.414, 3.279, 3.238], [2.24, 2.859, 5.995], [11.181, 10.001, 5.932], [3.06, 3.334, 8.973], [7.432, 8.343, 10.032], [6.227, 7.554, 3.508], [9.925, 8.261, 2.01], [4.883, 10.153, 1.274], [5.795, 4.794, 1.964], [8.728, 1.34, 0.197], [2.25, 8.084, 0.732], [1.407, 8.366, 9.415], [4.705, 4.771, 7.066], [11.173, 7.754, 11.322], [0.787, 4.228, 4.249], [5.166, 7.198, 0.659], [1.025, 9.372, 2.587], [1.213, 5.464, 8.128], [0.672, 2.29, 2.305], [6.37, 5.785, 9.506], [9.86, 9.91, 10.617], [5.822, 11.225, 4.115], [8.73, 6.407, 4.256], [4.88, 5.365, 4.428], [5.881, 2.154, 2.48], [0.363, 2.142, 10.547], [8.359, 5.064, 7.845], [7.537, 7.636, 6.891], [9.1, 4.036, 2.86], [3.524, 8.065, 3.22], [2.406, 10.748, 0.266], [0.07, 7.007, 4.008], [2.406, 10.299, 7.176], [0.328, 2.999, 7.867], [4.566, 4.731, 11.058], [8.657, 1.196, 3.483], [4.63, 2.032, 5.378], [1.443, 7.772, 6.837], [0.051, 5.356, 1.985], [5.202, 2.182, 11.061], [8.978, 1.921, 8.951], [8.443, 9.351, 4.1]], "Sr": [[9.802, 3.896, 0.582], [9.767, 8.002, 5.805], [6.927, 5.53, 5.751], [10.46, 10.856, 3.584], [7.212, 11.203, 2.12], [6.156, 9.163, 5.412], [2.102, 9.045, 4.979], [2.09, 1.275, 7.75], [6.551, 1.389, 6.61]]}}, "run_times": ["melt and quench on the learned potential PET-MAD-S 1.6 (with VASP's single points, to correct its pressure), 6 runs (99 to 102 atoms): 6,601 to 10,725 s each on 4 vCPUs (AMD EPYC).", "r²SCAN+rVV10 relaxation in VASP, 6 runs (99 to 102 atoms): 475 to 1,347 s each on 16 vCPUs (AMD EPYC, Intel Xeon).", "r²SCAN response to a field in VASP, 4 runs (100 to 102 atoms): 1,695 to 5,933 s each on 16 vCPUs (AMD EPYC, Intel Xeon).", "r²SCAN+rVV10 force constants in VASP, 4 runs (100 to 102 atoms): 887 to 1,777 s each on 16 vCPUs (AMD EPYC, Intel Xeon).", "r²SCAN+rVV10 elastic constants in VASP, 6 runs (99 to 102 atoms): 912 to 1,689 s each on 16 vCPUs (AMD EPYC, Intel Xeon).", "HSE06 levels in VASP, 4 runs (100 to 102 atoms): 332 to 746 s each on 16 vCPUs (AMD EPYC).", "r²SCAN optical spectrum in VASP, 4 runs (100 to 102 atoms): 621 to 1,108 s each on 16 vCPUs (AMD EPYC)."]}